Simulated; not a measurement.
{"material": "amorphous SiO₂/largely crystalline HfO₂ with an oxide layer of 75% In and 25% Sr", "family": "dipole layers between amorphous silica and largely crystalline hafnia", "design": {"dopant": "In", "codopant": "Sr", "share": 25}, "added_cations_1e14_per_cm2": {"In": 5.44, "Sr": 1.81}, "method": "Learned potentials made this structure. NEP89 quenched the two films, and PET-MAD relaxed them, and then, with every mass set to 25 u, melted the middle of the stack at 5000 K, held it at 3200 K for 4.5 ps, cooled it to 1400 K in 9 ps and then to 100 K, and relaxed it. r²SCAN at 500 eV (PAW, Γ point, dipole correction) then relaxed it for up to 12 steps, towards 0.12 eV/Å. Atoms tagged 0 stayed where the potentials put them, and those tagged 2 moved as one body. The undoped stacks' and crystalline oxides' values were calculated beforehand in the DFT code, with the same PAW files. A threshold shift is the vacuum step of a blank, which is the same stack with a layer of HfO₂, less this stack's.", "check_against_measurements": "This method missed its check: for six elements, differences between mean shifts were 0.32 V off, where 0.25 was allowed and predicting no change gives 0.44. That supports a large change's direction, and not its size. The other quantities are unchecked. No measured shift was compared for In. Measured with Sr alone, in other stacks: the most negative of five caps of unknown dose (Kirsch et al., Applied Physics Letters, 2008), whose shifts were 0.25 to 0.6 V in size (Sivasubramani et al., VLSI Symposium 2007).", "limits": "There is no silicon channel, gate metal or fixed charge, and the layer was put at the interface by hand. The potentials have no explicit long-range electrostatics. PET-MAD's energies favour large dipoles more than r²SCAN's do, so it probably exaggerates differences between layers. The slab's free faces can set its gap. The melt's height is fixed by an assumed volume for each oxide, which the added thickness mostly repeats.", "note": "This is one small glass. Its step scatters from glass to glass by 0.6 to 1.2 V, depending on the layer, so only the mean of many is a prediction. A state's shares are as the DFT code divides it among the atoms, and another division would give other shares.", "zero_of_the_shifts": "The blank only adds HfO₂ to HfO₂, which should shift nothing, yet its vacuum step lies 0.26 ± 0.05 V from that of the stack with no layer, for an unknown cause. So the zero of these shifts is unsure by about that much, and those from the blank were mostly more negative than the measured ones.", "threshold_shift_of_all_cells_V": {"mean": -0.549, "standard_error": 0.076, "cells": 127, "mean_from_the_stack_with_no_layer": -0.278}, "r2SCAN": {"vacuum_step_hafnia_less_silica_eV": -1.013, "slab_gap_eV": 3.251, "highest_filled_state_shares": {"O": 0.95, "Si": 0.0, "Hf": 0.03, "In": 0.02, "Sr": 0.0}, "lowest_empty_state_shares": {"O": 0.55, "Si": 0.0, "Hf": 0.13, "In": 0.31, "Sr": 0.01}, "threshold_shift_V": -0.631, "largest_force_left_eV_per_angstrom": 0.541, "dopants": {"In": {"effective_coordination_number": 4.34, "oxygen_bond_angstrom": 2.107, "share_of_its_oxygens_on_Si": 0.3, "share_of_its_oxygens_on_Hf": 0.74}, "Sr": {"effective_coordination_number": 4.58, "oxygen_bond_angstrom": 2.518, "share_of_its_oxygens_on_Si": 0.1, "share_of_its_oxygens_on_Hf": 0.9}}, "Si_O_Si_bridges": 44, "oxygens_on_one_Si": 8, "O_O_bonds": 0}, "structure_from_the_learned_potentials": {"cell_angstrom": [10.5, 10.5, 29.0], "elements": "O O O O O O Si Si Si O O O Si O Si Si Si Si O O O O O Si O O O Si O O Si O O O Si O O O Si O O Si O O O O O Si Si O Si O O O O O Si O O Si O Si O Si Si Si O O Si O O O O Hf Hf O Hf Hf O O Hf O O O Hf O O O O O O O Hf O Hf O O O O O Hf Hf O O O Hf Hf Hf O Hf O Hf O O O Hf O Hf O O O O O Hf O O O O O Hf O O Hf O Hf O O O Hf O O Hf Hf O In O Sr Sr O O In O O O In O In In O O O O In", "tags": "1100110000001101000110000111010110110110110000010000101110000101010101111222211212222121212221212122212221121111211212122121111222121111111122121111111111111111111", "positions_angstrom": [[6.424, 7.188, 16.153], [3.584, 5.403, 10.775], [2.245, 6.961, 6.015], [9.739, 0.756, 5.228], [1.465, 1.248, 11.148], [6.257, 10.251, 10.577], [4.377, 3.445, 6.796], [8.325, 4.834, 6.576], [2.793, 5.748, 6.943], [3.972, 4.904, 6.164], [1.731, 2.239, 8.866], [9.006, 8.667, 5.556], [8.831, 2.088, 12.046], [3.327, 7.491, 13.251], [6.05, 4.673, 8.804], [7.616, 9.888, 11.448], [5.438, 9.182, 6.632], [8.047, 7.608, 6.353], [8.058, 1.578, 6.999], [3.296, 2.924, 11.077], [3.726, 7.865, 10.541], [2.16, 9.079, 7.765], [0.265, 2.458, 6.805], [9.608, 6.411, 8.587], [4.755, 3.789, 8.356], [6.684, 3.958, 10.138], [8.502, 7.2, 13.525], [2.282, 10.409, 10.516], [3.973, 8.956, 5.957], [10.035, 5.264, 12.562], [6.451, 1.424, 6.876], [9.198, 3.279, 10.986], [2.826, 4.612, 13.222], [10.213, 9.863, 7.435], [10.09, 4.632, 11.067], [1.042, 4.051, 10.676], [1.187, 9.284, 5.358], [5.611, 6.156, 9.33], [3.676, 4.266, 11.915], [9.506, 5.06, 7.689], [9.573, 5.852, 10.111], [8.671, 5.597, 13.427], [5.422, 9.258, 8.275], [1.712, 4.614, 7.415], [3.032, 2.526, 6.682], [6.487, 8.022, 6.226], [5.645, 2.652, 6.164], [4.064, 6.512, 9.704], [9.346, 2.083, 6.139], [3.34, 6.514, 8.255], [2.411, 8.58, 6.229], [6.914, 4.845, 7.423], [8.66, 0.68, 11.309], [8.411, 7.38, 7.962], [1.003, 9.651, 9.817], [8.487, 8.651, 10.883], [1.858, 2.682, 10.42], [0.404, 7.352, 8.358], [8.251, 6.157, 5.639], [1.647, 2.975, 7.437], [6.047, 0.08, 6.073], [2.704, 7.982, 11.846], [5.942, 1.275, 8.409], [6.667, 3.918, 11.769], [10.173, 9.781, 5.814], [5.306, 0.022, 9.3], [8.738, 3.546, 5.655], [3.703, 0.231, 9.763], [0.667, 8.96, 8.379], [5.194, 3.989, 12.398], [1.269, 7.323, 11.559], [2.553, 9.637, 11.924], [6.714, 5.137, 17.787], [1.981, 4.493, 22.24], [8.978, 4.486, 22.246], [0.229, 0.351, 21.948], [0.234, 7.076, 23.341], [7.208, 8.79, 19.493], [5.515, 9.861, 20.113], [7.232, 5.602, 21.961], [2.115, 1.568, 16.221], [7.232, 0.353, 21.955], [5.483, 5.932, 23.772], [0.213, 3.073, 21.757], [3.73, 1.823, 23.341], [2.035, 9.717, 15.584], [1.979, 0.683, 23.758], [0.146, 1.296, 16.027], [5.478, 3.121, 23.725], [1.985, 9.893, 19.982], [1.989, 8.376, 23.704], [3.748, 8.325, 21.752], [0.225, 1.824, 23.34], [5.88, 7.15, 19.351], [3.739, 7.078, 23.34], [8.426, 7.118, 18.986], [8.985, 8.373, 23.718], [9.567, 1.61, 18.903], [1.985, 5.936, 23.764], [1.973, 3.123, 23.707], [5.484, 9.738, 22.236], [5.011, 6.57, 17.568], [8.981, 0.678, 23.766], [3.734, 0.353, 21.946], [5.489, 8.374, 23.716], [7.364, 8.611, 14.833], [9.931, 3.362, 15.899], [5.484, 4.487, 22.249], [0.986, 7.065, 19.006], [3.782, 3.522, 19.415], [0.886, 6.717, 14.908], [9.038, 0.501, 17.193], [5.476, 0.678, 23.764], [3.963, 4.908, 18.032], [7.225, 9.711, 13.007], [7.228, 1.824, 23.348], [7.419, 10.242, 18.174], [8.98, 9.737, 22.239], [3.696, 7.001, 15.974], [8.987, 5.931, 23.77], [3.738, 3.074, 21.759], [8.929, 7.871, 16.027], [3.736, 5.6, 21.956], [3.857, 0.053, 19.029], [4.229, 8.655, 17.936], [5.574, 4.353, 20.174], [8.912, 4.546, 20.131], [8.972, 3.121, 23.724], [7.226, 3.071, 21.763], [1.982, 9.742, 22.232], [9.02, 9.511, 20.187], [0.23, 5.599, 21.955], [2.624, 6.137, 14.514], [4.845, 1.837, 19.193], [0.329, 8.795, 19.461], [3.789, 0.514, 17.01], [1.794, 4.134, 20.039], [9.817, 2.07, 13.328], [3.896, 9.155, 16.029], [1.444, 3.47, 16.138], [0.228, 8.324, 21.755], [7.236, 7.078, 23.347], [7.178, 5.59, 19.641], [7.238, 8.322, 21.758], [9.967, 8.064, 12.148], [8.23, 10.249, 15.483], [6.64, 1.29, 14.662], [7.191, 1.926, 19.612], [10.493, 9.415, 13.624], [10.476, 9.539, 17.645], [0.3, 8.594, 15.622], [7.47, 5.135, 12.44], [9.778, 4.721, 17.377], [5.545, 9.602, 15.078], [0.973, 0.675, 13.449], [8.756, 4.816, 14.845], [0.721, 2.077, 19.89], [8.284, 6.12, 16.768], [2.548, 1.566, 14.33], [7.282, 2.544, 12.465], [2.404, 1.849, 18.741], [8.299, 2.306, 16.458], [0.16, 5.28, 19.195]]}, "structure_after_r2SCAN": {"cell_angstrom": [10.5, 10.5, 29.0], "elements": "O O O O O O Si Si Si O O O Si O Si Si Si Si O O O O O Si O O O Si O O Si O O O Si O O O Si O O Si O O O O O Si Si O Si O O O O O Si O O Si O Si O Si Si Si O O Si O O O O Hf Hf O Hf Hf O O Hf O O O Hf O O O O O O O Hf O Hf O O O O O Hf Hf O O O Hf Hf Hf O Hf O Hf O O O Hf O Hf O O O O O Hf O O O O O Hf O O Hf O Hf O O O Hf O O Hf Hf O In O Sr Sr O O In O O O In O In In O O O O In", "tags": "1100110000001101000110000111010110110110110000010000101110000101010101111222211212222121212221212122212221121111211212122121111222121111111122121111111111111111111", "positions_angstrom": [[6.363, 7.324, 15.76], [3.629, 5.358, 10.698], [2.245, 6.961, 6.015], [9.739, 0.756, 5.228], [1.537, 1.238, 11.147], [6.281, 10.353, 10.503], [4.377, 3.445, 6.796], [8.325, 4.834, 6.576], [2.793, 5.748, 6.943], [3.972, 4.904, 6.164], [1.731, 2.239, 8.866], [9.006, 8.667, 5.556], [8.922, 2.179, 12.055], [3.208, 7.348, 13.255], [6.05, 4.673, 8.804], [7.685, 9.967, 11.239], [5.438, 9.182, 6.632], [8.047, 7.608, 6.353], [8.058, 1.578, 6.999], [3.392, 2.896, 11.021], [3.771, 7.84, 10.559], [2.16, 9.079, 7.765], [0.265, 2.458, 6.805], [9.608, 6.411, 8.587], [4.755, 3.789, 8.356], [6.69, 3.899, 10.087], [8.597, 7.337, 13.267], [2.306, 10.378, 10.518], [3.973, 8.956, 5.957], [10.082, 5.218, 12.516], [6.451, 1.424, 6.876], [9.256, 3.289, 10.895], [2.826, 4.595, 13.112], [10.213, 9.863, 7.435], [10.168, 4.622, 11.016], [1.127, 4.044, 10.665], [1.187, 9.284, 5.358], [5.642, 6.165, 9.314], [3.728, 4.254, 11.863], [9.506, 5.06, 7.689], [9.618, 5.859, 10.102], [8.671, 5.746, 13.172], [5.422, 9.258, 8.275], [1.712, 4.614, 7.415], [3.032, 2.526, 6.682], [6.487, 8.022, 6.226], [5.645, 2.652, 6.164], [4.094, 6.514, 9.689], [9.346, 2.083, 6.139], [3.34, 6.514, 8.255], [2.411, 8.58, 6.229], [6.914, 4.845, 7.423], [8.689, 0.776, 11.33], [8.411, 7.38, 7.962], [1.004, 9.659, 9.816], [8.594, 8.829, 10.541], [1.931, 2.666, 10.412], [0.404, 7.352, 8.358], [8.251, 6.157, 5.639], [1.647, 2.975, 7.437], [6.047, 0.08, 6.073], [2.71, 7.909, 11.85], [5.942, 1.275, 8.409], [6.711, 3.974, 11.711], [10.173, 9.781, 5.814], [5.289, 0.036, 9.269], [8.738, 3.546, 5.655], [3.7, 0.219, 9.738], [0.667, 8.96, 8.379], [5.252, 4.016, 12.378], [1.267, 7.332, 11.424], [2.578, 9.589, 11.915], [6.787, 5.258, 17.379], [2.061, 4.721, 21.772], [9.058, 4.715, 21.778], [0.309, 0.579, 21.48], [0.314, 7.304, 22.873], [7.292, 8.988, 19.032], [5.609, 10.071, 19.646], [7.312, 5.83, 21.493], [2.285, 2.119, 15.984], [7.312, 0.581, 21.487], [5.563, 6.16, 23.304], [0.293, 3.301, 21.289], [3.81, 2.051, 22.873], [2.016, 9.719, 15.001], [2.059, 0.911, 23.29], [0.373, 1.689, 15.838], [5.558, 3.349, 23.257], [2.066, 10.148, 19.513], [2.069, 8.604, 23.236], [3.828, 8.553, 21.284], [0.305, 2.052, 22.872], [5.97, 7.34, 18.91], [3.819, 7.306, 22.872], [8.525, 7.297, 18.572], [9.065, 8.602, 23.25], [9.576, 1.769, 18.526], [2.065, 6.164, 23.296], [2.052, 3.351, 23.239], [5.564, 9.966, 21.768], [5.028, 6.726, 17.17], [9.061, 0.906, 23.298], [3.813, 0.581, 21.478], [5.569, 8.602, 23.248], [7.35, 8.829, 14.538], [9.981, 3.587, 15.425], [5.564, 4.715, 21.78], [1.09, 7.318, 18.562], [3.861, 3.71, 18.992], [0.711, 6.664, 14.741], [9.135, 0.706, 16.771], [5.555, 0.906, 23.295], [4.052, 4.96, 17.505], [7.227, 9.59, 12.715], [7.308, 2.052, 22.88], [7.493, 10.468, 17.727], [9.06, 9.965, 21.77], [3.542, 7.114, 15.803], [9.067, 6.159, 23.302], [3.818, 3.302, 21.291], [8.863, 8.128, 15.789], [3.816, 5.828, 21.488], [3.935, 0.174, 18.573], [4.254, 8.854, 17.549], [5.633, 4.569, 19.716], [9.008, 4.749, 19.668], [9.051, 3.349, 23.255], [7.306, 3.299, 21.294], [2.062, 9.97, 21.764], [9.091, 9.711, 19.721], [0.31, 5.827, 21.487], [2.431, 5.902, 14.595], [4.873, 2.019, 18.684], [0.41, 9.036, 19.013], [3.763, 0.656, 16.569], [1.874, 4.391, 19.583], [9.979, 2.259, 13.282], [3.833, 9.251, 15.607], [1.651, 4.001, 15.629], [0.308, 8.552, 21.287], [7.316, 7.306, 22.879], [7.263, 5.782, 19.202], [7.318, 8.55, 21.289], [10.01, 8.23, 11.873], [8.178, 10.545, 15.103], [6.402, 1.557, 14.651], [7.231, 2.155, 19.146], [10.385, 9.589, 13.372], [10.574, 9.761, 17.191], [0.292, 8.609, 15.271], [7.487, 5.311, 12.157], [9.888, 4.898, 16.937], [5.51, 9.769, 14.749], [1.192, 0.647, 13.412], [8.584, 4.973, 14.594], [0.745, 2.368, 19.401], [8.312, 6.278, 16.362], [2.736, 1.757, 14.134], [7.397, 2.692, 12.512], [2.411, 2.178, 18.21], [8.413, 2.536, 16.073], [0.229, 5.545, 18.736]]}, "run_times": ["melt and quench of 2 cells with the learned potential PET-MAD, 64 runs (163 atoms): 2,027 to 4,912 s each on 4 vCPUs (AMD EPYC, Intel Xeon).", "r²SCAN relaxation, 127 runs (163 atoms): 136 to 1,043 s each on 16 vCPUs (AMD EPYC, Intel Xeon).", "HSE06 single point, 4 runs (163 atoms): 420 to 833 s each on 16 vCPUs (AMD EPYC, Intel Xeon)."]}